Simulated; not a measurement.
{"formula": "LiCr2(PO4)3", "space_group": "Cc", "property": "orbital make-up of the electronic states", "method": {"name": "r²SCAN+U (U = 1 eV on Cr), with Löwdin's projections of the states", "program": "our DFT code", "known_error": "In our tests on eleven compounds of Cr to Ni, VASP's U, which acts on other orbitals than our DFT code's, gave the d states 1 to 9 points more of the valence edge, in one made the lowest empty state another band's, and moved the d states' centre up by up to 0.4 eV and the anion's p down by up to 0.6 in the five where those were compared, while another choice of orbitals often changes a share by 10 to 60% of itself."}, "notes": ["Our DFT code projects the states on free atoms' orbitals, made orthogonal by Löwdin's method, and our own script averages over energy, so counts and shares are approximate.", "A shell's centre is the mean energy of the middle 80% of its filled states, over all its element's atoms, and its marks are the means around their 10% and 90% points. Its count includes its share of the bonds, so a formally empty shell has one too.", "What a shell has below the lowest energy that is counted, as in the 2s bands of N, O and F, is left out, so its count can be short.", "Energies are from the valence-band top, and states are counted down to −12 eV. A shell may have gaps between its marks, so its centre is a mean and needn't be a level. Weight in a distant band can pull a mark far out, and the centre too.", "The U lowers the filled states of the shell that it acts on and raises the empty ones, so these figures depend on its size.", "The shares of the highest filled and the lowest empty state are means over any states that are degenerate with them. Those within 0.3 eV can differ, since a flatter band nearby can outweigh that state.", "The rest of the states lies in shells that aren't named, such as most elements' outer s, or in no orbital, as between the atoms. Most metals' empty p shells aren't projected on, so their neighbours' counts and shares take in part of that weight.", "The remaining notes are on the crystal's structure and ground state.", "r²SCAN+U can choose the wrong magnetic order, or give one to a crystal that really has none."], "caution": "The crystal's structure or ground state is in some doubt; see the notes after the results.", "values": {"filled_shells": {"Cr 3d": {"electrons_per_atom": 3.9, "centre_eV": -3.46, "lower_mark_eV": -7.1, "upper_mark_eV": -0.5}, "P 3p": {"electrons_per_atom": 1.0, "centre_eV": -5.69, "lower_mark_eV": -7.1, "upper_mark_eV": -2.6}, "O 2p": {"electrons_per_atom": 5.0, "centre_eV": -3.48, "lower_mark_eV": -7.2, "upper_mark_eV": -1.0}}, "shares_within_0.3_eV_of_the_valence_band_top_percent": {"O 2p": 64, "Cr 3d": 33, "P 3p": 1, "the rest": 3}, "shares_within_0.3_eV_of_the_conduction_band_bottom_percent": {"Cr 3d": 52, "O 2p": 43, "P 3p": 1, "the rest": 4}, "shares_of_the_highest_filled_state_percent": {"O 2p": 65, "Cr 3d": 32, "the rest": 3}, "shares_of_the_lowest_empty_state_percent": {"Cr 3d": 52, "O 2p": 43, "P 3p": 1, "the rest": 4}, "other_spins_edge_below_the_valence_band_top_eV": 0.4, "other_spins_edge_above_the_conduction_band_bottom_eV": 2.2, "top_and_bottom_have_opposite_spins": false}, "structure": {"cell": {"a": 14.564, "b": 8.421, "c": 8.364, "beta": 125.46}, "sites": [["Li", "4a", -0.0057, 0.2392, 0.0026], ["Cr", "4a", 0.1277, 0.2502, 0.4211], ["Cr", "4a", 0.3492, 0.2503, 0.0846], ["P", "4a", 0.0947, 0.3949, 0.7543], ["P", "4a", 0.2377, 0.0385, 0.2487], ["P", "4a", 0.3841, 0.3942, 0.7555], ["O", "4a", 0.0036, 0.3205, 0.7686], ["O", "4a", 0.0816, 0.4231, 0.2447], ["O", "4a", 0.0833, 0.3473, 0.5688], ["O", "4a", 0.1483, 0.1452, 0.2346], ["O", "4a", 0.1739, 0.0609, 0.56], ["O", "4a", 0.2075, 0.3441, 0.9398], ["O", "4a", 0.2733, 0.3383, 0.5714], ["O", "4a", 0.3039, 0.0614, 0.9327], ["O", "4a", 0.3256, 0.1479, 0.2566], ["O", "4a", 0.3965, 0.3476, 0.9445], ["O", "4a", 0.3996, 0.4254, 0.2696], ["O", "4a", 0.4763, 0.3196, 0.7431]], "relaxed_in": "r²SCAN+U (U = 1 eV on Cr)", "starting_structure": "a calculated one from the Materials Project"}, "ground_state": {"method": "r²SCAN+U", "program": "our DFT code", "energy_above_hull_meV_per_atom": 41, "magnetic_order": "ferromagnetic"}, "notes_on_the_results": {"notes": ["The remaining notes are on the crystal's structure and ground state.", "The electrons with a U may settle in several states, and this is the lowest that a search found in this cell.", "In our tests on oxides of tetravalent or pentavalent Cr, so narrow a gap in r²SCAN with a U was typically a quarter of HSE06's. So it may be several times too narrow, though the only one that we could set against measurement was too wide."]}, "run_times": {"this_property": ["Our DFT code, r²SCAN+U single point with density of states (36 atoms, 5×5×5 k-mesh, 8×8×8 k-mesh for the density of states, spin-polarised): 12 min on 16 vCPUs (Intel Xeon)."]}}